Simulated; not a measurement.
{"formula": "PdPtAl", "space_group": "Pnma", "property": "orbital make-up of the electronic states", "method": {"name": "r²SCAN, with Löwdin's projections of the states", "program": "our DFT code", "known_error": "In our tests on 61 crystals, our DFT code and VASP agreed within 0.05 eV on a centre and 1 point on a share nine times in ten, but another choice of orbitals often changes a share by 10 to 60% of itself, and typically moves a centre by 0.1 eV, or by 0.3 for an early metal's d and 0.7 for a metal's p."}, "notes": ["Our DFT code projects the states on free atoms' orbitals, made orthogonal by Löwdin's method, and our own script averages over energy, so counts and shares are approximate.", "A shell's centre is the mean energy of the middle 80% of its filled states, over all its element's atoms, and its marks are the means around their 10% and 90% points. Its count includes its share of the bonds, so a formally empty shell has one too.", "Energies are from the Fermi level, and states are counted down to −12 eV, or −17 for Al 3p. A shell may have gaps between its marks, so its centre is a mean and needn't be a level. Weight in a distant band can pull a mark far out, and the centre too.", "Densities of states are of both spins, and are converged to about 5%, except beside narrow peaks and in dips. Those at the Fermi level are averaged over about 0.1 eV, so beside a steep edge they take in its tail.", "The rest of the states lies in shells that aren't named, such as most elements' outer s, or in no orbital, as between the atoms. Most metals' empty p shells aren't projected on, so their neighbours' counts and shares take in part of that weight.", "These states are calculated without spin–orbit coupling, which would split Pt 5d."], "structure": {"cell": {"a": 5.41, "b": 4.076, "c": 7.865}, "sites": [["Pd", "4c", 0.1609, 0.25, 0.0678], ["Pt", "4c", 0.0429, 0.25, 0.7129], ["Al", "4c", 0.1859, 0.25, 0.3983]], "relaxed_in": "r²SCAN", "starting_structure": "a calculated one from the Open Quantum Materials Database"}, "values": {"filled_shells": {"Pd 4d": {"electrons_per_atom": 9.3, "centre_eV": -3.44, "lower_mark_eV": -5.7, "upper_mark_eV": -1.5}, "Pt 5d": {"electrons_per_atom": 9.1, "centre_eV": -3.61, "lower_mark_eV": -5.9, "upper_mark_eV": -1.4}, "Al 3p": {"electrons_per_atom": 2.1, "centre_eV": -4.46, "lower_mark_eV": -7.6, "upper_mark_eV": -1.1}}, "states_at_the_fermi_level_per_eV_per_atom": 0.32, "mean_states_per_eV_per_atom_in_ranges_from_the_fermi_level": {"−1.5 to 0 eV": 0.51, "−0.3 to 0 eV": 0.32, "0 to 0.3 eV": 0.34, "0 to 1.5 eV": 0.29}, "shares_at_the_fermi_level_percent": {"Pt 5d": 28, "Al 3p": 28, "Pd 4d": 25, "the rest": 19}, "states_at_the_fermi_level_per_eV_per_atom_of_its_element": {"Pd 4d": 0.24, "Pt 5d": 0.27, "Al 3p": 0.27}}, "ground_state": {"method": "r²SCAN", "program": "our DFT code", "energy_above_hull_meV_per_atom": 19, "magnetic_order": "none"}, "notes_on_the_results": {"notes": ["Within 1.5 eV of the Fermi level the density of states, per eV and atom and averaged over about 0.1 eV, is highest (0.75) at −0.95 eV. Within 1.5 eV of the Fermi level it is lowest (0.18) at +0.65 eV.", "The remaining notes are on the crystal's structure and ground state.", "The crystal lies 19 meV per atom above another structure of this formula, one from our own calculations in space group Pnma too but with its atoms arranged differently."]}, "run_times": {"this_property": ["Our DFT code, r²SCAN single point with density of states (12 atoms, 315 k-points, 1,728-point k-mesh for the density of states): 27 s on 16 vCPUs (AMD EPYC)."]}}